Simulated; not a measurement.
{"formula": "RbUV2O8", "space_group": "P-3m1", "property": "refractive index and optical absorption", "method": {"name": "r²SCAN+U by independent particles, moved to HSE06's gap, without excitons, local fields, phonons or spin–orbit coupling", "program": "dft", "known_error": "We have no test on magnets, and in our tests on 54 other crystals with direct gaps over 1.2 eV, it missed the refractive index measured below the gap by 3% on average."}, "notes": ["In a magnet one shift for all transitions is crude, and those within an ion's own shell, which colour many such crystals, are missing. With uranium, spin–orbit coupling could lower the edge by anything from almost nothing to about 1.2 eV, and no value from this spectrum is corrected for that. If p, d or f levels of uranium form a band edge, spin–orbit coupling mixes them, which can brighten a weak or forbidden transition, though not one that parity forbids, and can shrink the spread between polarisations. r²SCAN+U misplaces the f levels of uranium, so the transitions from or to them are unreliable.", "Spin–orbit coupling, which is left out, splits a partly filled f shell, and may change the gap and this spectrum markedly.", "The onsets share the error of HSE06's gap. We have no test on such magnets, and in our tests on four magnetic dioxides of actinides HSE06 missed the measured gap by 0.3 eV on average.", "The remaining notes are on the crystal's structure and ground state.", "The ground state's moments on uranium are the spins alone, without the orbital moments that spin–orbit coupling brings. The real moments on uranium, and their order, may be quite different, or they may vanish.", "In our tests on UO₂, CeO₂ and CeF₃, the gap in r²SCAN+U was about 1 to 3 eV too narrow (against the measured gaps in Chen and Kaltsoyannis, J. Phys. Chem. C 126, 11426, 2022; Lukens et al., Chemical Science, 2023; and Itoh et al., Journal of Luminescence, 2009).", "With spin–orbit coupling a gap in r²SCAN+U is usually too narrow, so it needn't be nearer the real one than the gap without.", "r²SCAN+U can choose the wrong magnetic order, or give one to a crystal that really has none."], "caution": "The crystal's structure or ground state is in some doubt; see the notes after the results.", "structure": {"cell": {"a": 5.808, "c": 7.78}, "sites": [["Rb", "1a", 0, 0, 0], ["U", "1b", 0, 0, 0.5], ["V", "2d", "1/3", "2/3", 0.2599], ["O", "2d", "1/3", "2/3", 0.0531], ["O", "6i", 0.169, 0.831, 0.3335]], "relaxed_in": "r²SCAN+U (U = 1 eV on uranium and 1 eV on V)", "starting_structure": "a calculated one from the Alexandria database"}, "values": {"refractive_index_at_long_wavelengths": 1.87, "electronic_permittivity": 3.52, "refractive_index_at_589_nm": 1.93, "refractive_index_at_589_nm_by_polarisation": {"across c": 1.91, "along c": 1.97}, "birefringence_at_long_wavelengths": 0.07, "birefringence_at_589_nm": 0.068, "abbe_number": 22, "onset_of_direct_absorption_at_1_per_μm_eV": 4.47, "onset_above_band_gap_eV": 1.11, "onset_of_direct_absorption_at_10_per_μm_eV": 4.65, "direct_absorption_at_589_nm_per_μm": 0, "efficiency_of_an_ideal_solar_cell_0.5_μm_thick_by_direct_absorption_percent": 0.0}, "ground_state": {"method": "r²SCAN+U", "program": "dft", "energy_above_hull_meV_per_atom": 14, "magnetic_order": "ferromagnetic", "kind_of_order_is_decided_in_this_method": false}, "notes_on_the_results": {"notes": ["Every transition is moved up by 1.29 eV, which makes the least direct gap 3.37 eV, as in HSE06. That is also its band gap, to within 0.02 eV.", "The transition across r²SCAN+U's least direct gap, at A, is forbidden or nearly so: its Kane energy 2|p|²/m is under 0.01 eV. The first transition at that point whose mean Kane energy is 1 eV or more lies 1.11 eV higher.", "Direct absorption that is under 1 per μm, but can still matter in a thick piece, begins at the least direct gap of 3.37 eV.", "Some polarisation reaches 1 per μm at 4.46 eV, and at 4.79 eV all of them do, a spread of 0.33 eV. By axis, it is first reached at 4.46 eV across c and 4.79 eV along c.", "Up to 10 eV, the mean ε₂, smoothed by 0.1 eV, has peaks of 4.1 at 5.3 eV, 4.0 at 6.2 eV and 4.7 at 8.5 eV.", "The remaining notes are on the crystal's structure and ground state.", "The magnetic order is undecided, since the lowest states are too close to rank with confidence."]}, "run_times": {"this_property": ["HSE06 single point with band energies, 2 runs (12 atoms, 36 k-points, bands at 3 k-points, spin-polarised): 63 s to 1.8 min each on 16 vCPUs (Intel Xeon).", "PBEsol+U single point, 2 runs (12 atoms, 18 k-points, spin-polarised): 8 to 10 s each on 4 vCPUs (Intel Xeon).", "PBEsol+U search for the lowest filling of the orbitals (12 atoms, 18 k-points, spin-polarised, light settings): 67 s on 4 vCPUs (Intel Xeon).", "r²SCAN+U single point with independent-particle optics, 2 runs (12 atoms, 288 k-points, spin-polarised): 30 s (1 k-point for the optics, 42 empty bands) and 2.0 min (67 empty bands, k·p interpolation between the k-points) on 16 vCPUs.", "Together these used 91 vCPU-minutes."]}}